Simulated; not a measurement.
{"formula": "Sc7Sb2Te2", "space_group": "Imm2", "property": "orbital make-up of the electronic states", "method": {"name": "r²SCAN, with Löwdin's projections of the states", "program": "our DFT code", "known_error": "In our tests on 61 crystals, our DFT code and VASP agreed within 0.05 eV on a centre and 1 point on a share nine times in ten, but another choice of orbitals often changes a share by 10 to 60% of itself, and typically moves a centre by 0.1 eV, or by 0.3 for an early metal's d and 0.7 for a metal's p."}, "notes": ["Our DFT code projects the states on free atoms' orbitals, made orthogonal by Löwdin's method, and our own script averages over energy, so counts and shares are approximate.", "A shell's centre is the mean energy of the middle 80% of its filled states, over all its element's atoms, and its marks are the means around their 10% and 90% points. Its count includes its share of the bonds, so a formally empty shell has one too.", "Energies are from the Fermi level, and states are counted down to −17 eV. A shell may have gaps between its marks, so its centre is a mean and needn't be a level. Weight in a distant band can pull a mark far out, and the centre too.", "Densities of states are of both spins, and are converged to about 5%, except beside narrow peaks and in dips. Those at the Fermi level are averaged over about 0.1 eV, so beside a steep edge they take in its tail.", "The rest of the states lies in shells that aren't named, such as most elements' outer s, or in no orbital, as between the atoms. Most metals' empty p shells aren't projected on, so their neighbours' counts and shares take in part of that weight.", "The d shell of Sc is wide enough to take in part of the neighbours' states, so its weight in the filled states and at the Fermi level can be too high.", "These states are calculated without spin–orbit coupling, which would split Sb 5p and Te 5p.", "The remaining notes are on the crystal's structure and ground state.", "r²SCAN can give a metal moments that are too large, or that the real one lacks, and can choose the wrong order."], "structure": {"cell": {"a": 4.067, "b": 14.451, "c": 8.946}, "sites": [["Sc", "2a", 0, 0, 0], ["Sc", "4d", 0, 0.1219, 0.403], ["Sc", "4d", 0, 0.3228, 0.6186], ["Sc", "4d", 0, 0.349, 0.2202], ["Sb", "4d", 0, 0.2352, 0.9184], ["Te", "2a", 0, 0, 0.6639], ["Te", "2b", 0, 0.5, 0.7577]], "relaxed_in": "r²SCAN", "starting_structure": "a calculated one from the Alexandria database"}, "values": {"filled_shells": {"Sc 3d": {"electrons_per_atom": 2.0, "centre_eV": -1.6, "lower_mark_eV": -5.5, "upper_mark_eV": -0.2}, "Sb 5s": {"electrons_per_atom": 1.5, "centre_eV": -10.28, "lower_mark_eV": -10.7, "upper_mark_eV": -9.0}, "Sb 5p": {"electrons_per_atom": 4.0, "centre_eV": -3.49, "lower_mark_eV": -5.0, "upper_mark_eV": -2.6}, "Te 5s": {"electrons_per_atom": 1.7, "centre_eV": -12.78, "lower_mark_eV": -13.2, "upper_mark_eV": -11.8}, "Te 5p": {"electrons_per_atom": 4.6, "centre_eV": -4.51, "lower_mark_eV": -5.7, "upper_mark_eV": -3.1}}, "states_at_the_fermi_level_per_eV_per_atom": 0.69, "mean_states_per_eV_per_atom_in_ranges_from_the_fermi_level": {"−1.5 to 0 eV": 0.67, "−0.3 to 0 eV": 0.63, "0 to 0.3 eV": 1.01, "0 to 1.5 eV": 0.89}, "shares_at_the_fermi_level_percent": {"Sc 3d": 85, "Te 5p": 1, "Sb 5p": 1, "the rest": 12}, "states_at_the_fermi_level_per_eV_per_atom_of_its_element": {"Sc 3d": 0.92, "Sb 5s": 0.011, "Sb 5p": 0.051, "Te 5s": 0.008, "Te 5p": 0.055}}, "ground_state": {"method": "r²SCAN", "program": "our DFT code", "energy_above_hull_meV_per_atom": 69, "magnetic_order": "antiferromagnetic"}, "notes_on_the_results": {"notes": ["Within 1.5 eV of the Fermi level the density of states, per eV and atom and averaged over about 0.1 eV, is highest (1.33) at −0.65 eV. It stays above half of that from −0.97 to −0.18 eV. Unaveraged, it is under 0.002, as in a gap or a very light band, from about −1.83 to −1.28 eV."]}, "run_times": {"this_property": ["Our DFT code, r²SCAN single point with density of states (22 atoms, 5×5×5 k-mesh, 9×9×9 k-mesh for the density of states, spin-polarised): 8.5 min on 16 vCPUs (AMD EPYC)."]}}